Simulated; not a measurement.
{"formula": "SrCu3Ru4O12", "space_group": "Im-3", "property": "band gap", "method": {"name": "HSE06, without phonons or spin–orbit coupling", "program": "dft", "known_error": "In our tests on 44 magnetic insulators of 3d metals, HSE06 missed the measured gap, mostly an edge of absorption, by 0.7 eV on average, and was usually too wide."}, "notes": ["The least direct gap is taken within one spin.", "HSE06's band edges were sought on its k-mesh, at points where the ground state's bands lie at or near their edges, and where its own levels pointed to a narrower gap. So a place that symmetry doesn't fix is usually taken from those bands, and is only rough.", "Coordinates of k are in the reciprocal axes of the conventional cell.", "The remaining notes are on the crystal's structure and ground state.", "Without a U, r²SCAN can turn an insulating oxide or halide with moments into a metal.", "r²SCAN can give a metal moments that are too large, or that the real one lacks, and can choose the wrong order."], "caution": "Some of these results are doubtful; see the notes after them.", "structure": {"cell": {"a": 7.443}, "sites": [["Sr", "2a", 0, 0, 0], ["Cu", "6b", 0, 0.5, 0.5], ["Ru", "8c", 0.25, 0.25, 0.25], ["O", "24g", 0, 0.1751, 0.3113]], "relaxed_in": "r²SCAN", "starting_structure": "a calculated one from the Materials Project"}, "values": {"band_gap_eV": 0.41, "gap_type": "indirect", "valence_top_at": "near k = (0.4, 0.2, 0.2)", "conduction_bottom_at": "H", "least_direct_gap_eV": 0.86, "least_direct_gap_at": "near k = (0.62, 0.11, 0.13)"}, "ground_state": {"method": "r²SCAN", "program": "dft", "energy_above_hull_meV_per_atom": 0, "band_gap_eV": 0.0, "magnetic_order": "ferrimagnetic"}, "notes_on_the_results": {"notes": ["Both edges belong to the minority spin.", "HSE06's state is the lower of two that were found with the d or f orbitals filled differently, by 27 meV per atom.", "HSE06 can hold up moments and open a false gap in a compound of a 4d or 5d metal that is really a metal, as many ruthenates and molybdates are.", "The remaining notes are on the crystal's structure and ground state.", "The ground state leaves out spin–orbit coupling, which is strong on Ru, and can change or remove the moments, and with them the order and any gap."]}, "run_times": {"this_property": ["HSE06 single point with band energies (20 atoms, 5×5×5 k-mesh, bands at 8 k-points, spin-polarised): 6.2 min on 16 vCPUs (AMD EPYC).", "HSE06 single point with band energies, 4 runs (20 atoms, 5×5×5 k-mesh, spin-polarised): from 11 min (bands at 1 k-point) to 26 min (bands at 19 k-points) on 32 vCPUs (AMD EPYC), summing to 85 min.", "PBEsol+U single point, 4 runs (20 atoms, 3×3×3 k-mesh, spin-polarised): 4 s to 2.2 min each on 4 vCPUs, summing to 3.7 min.", "PBEsol+U search for the lowest filling of the orbitals (20 atoms, 3×3×3 k-mesh, spin-polarised, light settings): 8.8 min on 4 vCPUs (AMD EPYC).", "PBEsol+U single point (20 atoms, 3×3×3 k-mesh, spin-polarised): 15 s on 4 vCPUs (AMD EPYC).", "Together these used 48 vCPU-hours."]}}